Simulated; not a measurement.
{"formula": "FeRhAu", "space_group": "Cmcm", "property": "relaxed structure and formation energy", "method": {"name": "r²SCAN", "program": "our DFT code", "known_error": "On magnetic metals in our tests, it missed measured formation enthalpies by 0.08 eV per atom and volumes by 2% on average. Its competing phases and elements may have used any of our builds. Put on one zero, their energies agreed within 0.13 meV per atom in nine of ten, but about one magnetic run in fifty ended in another state."}, "notes": ["A learned potential took the relaxation's first steps, and DFT finished it. No distortion of lower symmetry was looked for, except any that an order of spins or orbitals brings, so the crystal may be unstable against one.", "The values with spin–orbit coupling rest on a further run, with no atom moved and the spins started along c. All the others leave it out. In our tests on six compounds, our DFT code and VASP differed by 0.01 eV per atom on average in the coupling's effect on the formation energy.", "The hull is built from a list of measured and predicted phases of these elements, in the same method. Most of those were relaxed by a learned potential and then loosely by DFT, which in a few left the potential's cell as it was.", "In our tests the cohesive energies of 22 transition metals missed by 0.4 eV per atom on average, and a compound carries its elements' errors in proportion.", "The states at the Fermi level are averaged over about 0.1 eV.", "The formation energy is relative to ferromagnetic bcc Fe, fcc Rh and fcc Au.", "Our list of phases has no other structure of this formula, so none was compared.", "r²SCAN puts the magnetic metals Cr, Fe and Co too low in energy beside many of their compounds, so one that has been made can seem unstable, most of all where that element is among its competing phases. In our tests, the formation energies of CoSb, Co₂P, Zr₂Co, HfCo₂, FeGe, FeSi and Cr₃Si lay about 0.1 to 0.2 eV per atom above measured ones, but those of Pt's alloys with Cr or Fe (CrPt₃, FePt, FePt₃ and Fe₃Pt) lay about as far below.", "The magnetic orders were compared without spin–orbit coupling, which is strong on Rh, and can change which is lowest.", "r²SCAN can give a metal moments that are too large, or that the real one lacks, and can choose the wrong order."], "values": {"formation_energy_eV_per_atom": -0.05, "energy_above_hull_meV_per_atom": 107, "cohesive_energy_eV_per_atom": 4.56, "band_gap_eV": 0.0, "states_at_fermi_level_per_eV_per_atom": 0.46, "unenhanced_sommerfeld_coefficient_mJ_per_K2_per_mol_of_atoms": 1.08, "density_g_per_cm3": 13.34, "volume_Å3_per_atom": 14.76, "magnetic_order": "ferromagnetic", "kind_of_order_is_decided_in_this_method": true, "net_moment_μB_per_formula_unit": 4.15, "formation_energy_with_spin_orbit_eV_per_atom": -0.064, "band_gap_with_spin_orbit_eV": 0.0, "states_at_fermi_level_with_spin_orbit_per_eV_per_atom": 0.47, "dimensions_of_bonding": 3, "is_polar": false, "nearest_neighbours_Å": {"Fe–Rh": 2.54, "Fe–Au": 2.69}, "neighbours": {"Fe": "4 Rh (2 at 2.54 and 2 at 2.57 Å), 4 Au at 2.69 Å and 4 Fe at 2.84 Å [cuboctahedron]", "Rh": "4 Fe (2 at 2.54 and 2 at 2.57 Å), 6 Au (4 at 2.84 and 2 at 2.92 Å) and 2 Rh at 3.09 Å", "Au": "4 Fe at 2.69 Å, 2 Au at 2.79 Å and 6 Rh (4 at 2.84 and 2 at 2.92 Å) [cuboctahedron]"}, "lowest_mixture_of_other_formulas": [{"formula": "FeRh", "space_group": "Pm-3m", "share_of_atoms": 0.667, "formation_energy_eV_per_atom": -0.235, "structure_is_from": "the Materials Project"}, {"formula": "Au", "share_of_atoms": 0.333}], "energy_above_that_mixture_meV_per_atom": 107}, "structure": {"cell": {"a": 3.99, "b": 11.004, "c": 4.034}, "sites": [["Fe", "4c", 0, 0.2489, 0.25], ["Rh", "4c", 0, 0.6063, 0.25], ["Au", "4c", 0, 0.9126, 0.25]], "relaxed_in": "r²SCAN", "before_relaxation": {"source": "a calculated one from the Alexandria database", "space_group": "Cmcm", "cell": {"a": 3.97, "b": 11.29, "c": 4.004}, "sites": [["Fe", "4c", 0, 0.2489, 0.25], ["Rh", "4c", 0, 0.5999, 0.25], ["Au", "4c", 0, 0.9108, 0.25]]}}, "run_times": {"relaxation_and_ground_state": ["The learned potential PET-OMat, first guess at the structure, which DFT may not use (6 atoms): 8 s on 4 vCPUs (AMD EPYC).", "Our DFT code, r²SCAN single point, 9 runs (6 atoms): from 12 s (120 k-points, spin-polarised) to 48 s (972 k-points, spin-polarised) on 4 vCPUs (Intel Xeon), summing to 3.6 min.", "Our DFT code, r²SCAN single point, 11 runs (spin-polarised): from 11 s (12 atoms, 240 k-points, light settings) to 95 s (24 atoms, 280 k-points) on 16 vCPUs (Intel Xeon), summing to 5.4 min.", "Our DFT code, r²SCAN relaxation, 4 runs (spin-polarised): from 13 s (6 atoms, 480 k-points, 6 steps) to 65 s (24 atoms, 280 k-points, 5 steps) on 16 vCPUs (Intel Xeon), summing to 2.3 min.", "Our DFT code, r²SCAN single point with band energies (6 atoms, 1,120 k-points, bands at 375 k-points, spin-polarised): 17 s on 16 vCPUs (Intel Xeon).", "Our DFT code, r²SCAN single point with density of states (6 atoms, 300 k-points, 2,400-point k-mesh for the density of states, spin-polarised): 19 s on 16 vCPUs (Intel Xeon).", "Our DFT code, r²SCAN+SOC single point with density of states (6 atoms, 300 k-points, 2,400-point k-mesh for the density of states): 55 s on 16 vCPUs (Intel Xeon).", "Together these used 2.7 vCPU-hours."]}}